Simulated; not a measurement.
{"formula": "Au2InAlSe4", "space_group": "I-4", "property": "band gap", "method": {"name": "HSE06, without phonons or spin–orbit coupling, but for the values that name the coupling", "program": "dft", "known_error": "In our tests on 27 semiconductors to which it gave under 1 eV, HSE06 missed the measured gap by 0.2 eV on average."}, "notes": ["The change that spin–orbit coupling makes to the gap is from HSE06 made self-consistent with it.", "In our tests on 16 gaps under 4 eV, HSE06 with the coupling was 0.2 eV narrower than measured on average, and it can be 1 eV narrower in an ionic crystal."], "caution": "The crystal's structure or ground state is in some doubt; see the notes after the results.", "values": {"band_gap_eV": 0.5, "gap_type": "direct", "valence_top_at": "Γ", "conduction_bottom_at": "Γ", "least_direct_gap_eV": 0.5, "band_gap_with_spin_orbit_eV": 0.43, "least_direct_gap_with_spin_orbit_eV": 0.43}, "structure": {"cell": {"a": 5.951, "c": 11.527}, "sites": [["Au", "2a", 0, 0, 0], ["Au", "2c", 0, 0.5, 0.25], ["In", "2b", 0, 0, 0.5], ["Al", "2d", 0, 0.5, 0.75], ["Se", "8g", 0.2346, 0.2637, 0.868]], "relaxed_in": "r²SCAN+rVV10", "starting_structure": "a calculated one from the Alexandria database"}, "ground_state": {"method": "r²SCAN+rVV10", "program": "dft", "energy_above_hull_meV_per_atom": 121, "band_gap_eV": 0.0, "band_gap_with_spin_orbit_eV": 0.0, "magnetic_order": "none"}, "notes_on_the_results": {"notes": ["The remaining notes are on the crystal's structure and ground state.", "The ground state's bands, in r²SCAN+rVV10, touch or overlap only slightly, and that functional can close a real gap."]}, "run_times": {"this_property": ["HSE06 single point with band energies, 2 runs (8 atoms, 75 k-points): 26 s (bands at 5 k-points) and 28 s (bands at 3 k-points) on 16 vCPUs (AMD EPYC).", "HSE06+SOC single point with band energies, 2 runs (8 atoms, 75 k-points): 2.9 min (bands at 1 k-point) and 4.3 min (bands at 3 k-points) on 32 vCPUs (AMD EPYC).", "Together these used 4.0 vCPU-hours."]}}